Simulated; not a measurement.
{"formula": "Na2TlGdO4", "space_group": "Fmmm", "property": "magnetocrystalline anisotropy and orbital moments", "method": {"name": "r²SCAN with spin–orbit coupling, in the projected form, by second variation, and then self-consistently", "program": "dft", "known_error": "On insulators of Gd and Eu in our tests, the results that passed our checks missed the measured anisotropy by up to 0.4 meV for each such atom. r²SCAN has no unique form for spins that can tilt. On 60 random magnets with small cells, in the DFT code but with older PAW data and coarser k-meshes, the spin–orbit part in its multicollinear form, which we trust less, differed from the projected form's by a median of 21%, and had the other sign for 6."}, "notes": ["These values belong to the calculated collinear order, which may well not be the real one, and another order would have others.", "A half-filled f shell has next to no orbital moment, so its own anisotropy is small. In our tests on gadolinium and on compounds of it and of europium, the results that passed our checks missed the measured anisotropy by up to 0.4 meV for each such atom in insulators, in r²SCAN, and by up to 1.8 in metals, in PBEsol.", "The anisotropy is for 0 K, and includes the dipolar energy. We haven't tested the orbital moments against measurements.", "The remaining notes are on the crystal's structure and ground state.", "The gap in r²SCAN is typically 20 to 30% too narrow, by our tests.", "r²SCAN can choose the wrong magnetic order, or give one to a crystal that really has none."], "structure": {"cell": {"a": 6.724, "b": 9.683, "c": 13.542}, "sites": [["Na", "8e", 0.25, 0.25, 0], ["Na", "8i", 0, 0, 0.1141], ["Tl", "8f", 0.25, 0.25, 0.25], ["Gd", "8i", 0, 0, 0.3759], ["O", "8d", 0.25, 0, 0.25], ["O", "8g", 0.2786, 0, 0], ["O", "16m", 0, 0.2418, 0.363]], "relaxed_in": "r²SCAN", "starting_structure": "a calculated one, made by putting other elements into a structure from the Materials Project or the Crystallography Open Database and relaxing it with the learned potential PET-OMat"}, "values": {"anisotropy_constant_MJ_per_m3": 0.15, "anisotropy_energy_meV_per_magnetic_atom": 0.1, "easy_axis": "b", "hard_axis": "c", "direction_is_clear_of_the_known_error": false, "orbital_moments_μB": {"spins along b": {"Gd": 0.018}, "spins along a": {"Gd": 0.017}}}, "ground_state": {"method": "r²SCAN", "program": "dft", "energy_above_hull_meV_per_atom": 28, "magnetic_order": "antiferromagnetic"}, "notes_on_the_results": {"notes": ["In the calculated order, spins are opposed in all of the Gd–Gd pairs at 3.36 Å and in all at 4.79 Å. The real crystal's pattern can be another.", "Spin–orbit coupling is added to the collinear state by second variation, and then self-consistently. In r²SCAN the spin moments within atomic spheres are Gd ±6.83 μB. Without spin–orbit coupling, and on a rough k-mesh, the gap is about 1.3 eV. With the coupling, the narrowest in the self-consistent runs is 1.21 eV.", "The easiest direction comes out as b. Spins along a cost 0.103 meV per magnetic atom more, and along c, the hardest, 0.236. The barrier between the first two is K = 0.150 MJ/m³, to within about 0.011 from the k-points and their smearing. K is less than semilocal functionals can miss by for half-filled f shells, so which direction is easier isn't settled.", "In meV per magnetic atom, the energy along a less that along b is made of +0.084 from spin–orbit coupling in second variation, +0.004 from making it self-consistent and +0.016 from the dipolar fields between the atoms (without a sample's shape). Half the change in each element's spin–orbit energy is Na +0.000, Tl +0.039, Gd +0.023, O +0.010. That splits what two elements cause together equally between them, and would add up to the first part if second order were exact.", "Orbital moments are means over a site's atoms, projected on orthogonalised (Löwdin) atomic orbitals, in second variation, and positive where parallel to the atom's spin.", "The dipolar part is summed over the spin density of the run without spin–orbit coupling. It leaves out each atom's field on itself, taking an atom to be all the points that lie nearest to it.", "In its projected form, r²SCAN sees the spin density only along the direction that is being tested, so a tilt of the spins away from that direction has no exchange field.", "The finest k-mesh has 360 points, with a smearing of 0.05 eV. The directions are compared by their free energies at that smearing. The PAW data and the cutoff, of 594 eV, are the defaults of the DFT code."]}, "run_times": {"this_property": ["r²SCAN single point (16 atoms, 45 k-points, spin-polarised): 8 s on 16 vCPUs (Intel Xeon).", "NumPy and SciPy, dipolar sum over the spin density: 4 s on 16 vCPUs (Intel Xeon).", "r²SCAN single point with force-theorem magnetic anisotropy, continued from the converged state (16 atoms, 45 k-points, 360-point k-mesh for the non-self-consistent bands, spin-polarised): 53 s on 16 vCPUs (Intel Xeon).", "r²SCAN+SOC single point, 3 runs (16 atoms, 360 k-points, non-collinear): 53 to 70 s each on 16 vCPUs (Intel Xeon), summing to 3.1 min.", "Together these used 67 vCPU-minutes."]}}